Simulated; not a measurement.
{"formula": "Ti3CuIn", "space_group": "C2/m", "property": "altermagnetism and spin splitting", "method": {"name": "r²SCAN", "program": "dft", "known_error": "Its classing of a given order agreed with a second analysis for all 137 antiferromagnets in our tests, so it is as sure as the calculated order and structure."}, "notes": ["In the calculated order, spins are opposed in all of the Ti1–Ti1 pairs at 2.75 Å and in none of the Ti2–Ti3 pairs at 2.77 Å. An element's sites are numbered as they come in the structure. The real crystal's pattern can be another.", "The remaining notes are on the crystal's structure and ground state.", "r²SCAN can give a metal moments that are too large, or that the real one lacks, and can choose the wrong order."], "structure": {"cell": {"a": 13.722, "b": 4.279, "c": 5.779, "beta": 88.45}, "sites": [["Ti", "4i", 0.0081, 0, 0.2364], ["Ti", "4i", 0.2012, 0, 0.7968], ["Ti", "4i", 0.3931, 0, -0.0077], ["Cu", "4i", 0.1984, 0, 0.2706], ["In", "4i", 0.3823, 0, 0.4868]], "relaxed_in": "r²SCAN", "starting_structure": "a calculated one from the Alexandria database"}, "values": {"is_altermagnet": false, "largest_spin_moment_within_a_sphere_μB": 0.89}, "ground_state": {"method": "r²SCAN", "program": "dft", "energy_above_hull_meV_per_atom": 49, "magnetic_order": "antiferromagnetic"}, "notes_on_the_results": {"notes": ["It isn't an altermagnet, since a translation takes one spin's atoms to the other's, which makes the two spins' bands the same at every k-point. None of the orders that were searched is one."]}}